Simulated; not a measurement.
{"title": "HCl breaking its H–Cl bond, on bare Pd(111)", "sort": "an etchant's dissociation", "process": "chemical etching, by neutral molecules or atoms in a vacuum, with no ions, light or solvent", "equation": "the surface + HCl(g) → Cl (on 3 Pd) + H (on 3 Pd)", "notation": "A star marks an atom that is bound to the rest of the solid, a dot a dangling bond, and (g) one molecule or atom in the gas.", "surface": "bare Pd(111).", "molecules": ["HCl, hydrogen chloride"], "series": [{"series": "A molecule breaks one of its bonds on a bare surface (the surface: bare Pd(111))", "what_changes": "the etchant", "here": "HCl"}, {"series": "A molecule breaks one of its bonds on a bare surface (the etchant: HCl)", "what_changes": "the surface and its site", "here": "bare Pd(111)"}], "method": {"slab": "The slab was cut from the bulk crystal, with 4 atomic layers. The lowest 2 are held at the bulk's places. For this record DFT relaxed all but the 32 held atoms of the slab's 64 (Pd₆₄), in a periodic cell of 11.00 by 11.00 Å at 120° (1.05 nm²) that is 22.5 Å high.", "dft": "Plane-wave PAW DFT, with a cutoff of 510 eV (around which the plane waves fade out), a 3×3 mesh of k-points shifted from Γ by 0.5 and 0.5 of a step, Gaussian smearing of 0.2 eV and a dipole correction. Each gas is one molecule in a box, at the same cutoff. Structures were converged on r²SCAN+rVV10's own forces, to 0.03 eV/Å unless a doubt says otherwise, by our optimiser, in which a learned potential only chooses the next point. Each energy is then a single point with a search for lower electronic states, magnetic ones included. That search keeps the metal's magnetic order.", "search": "Paths were searched with the potential PET-MAD (PET-MAD-S 1.6, learned from r²SCAN without spin), with D3(BJ) added. From 1 choice of reacting atoms it relaxed 99 poses with the bonds half made, tried to climb from 5 of them to saddles, and drove the bonds from 10 other starts, and found 11 paths, repeats included. 4 of the lowest paths were then tried in DFT. The record gives one that runs downhill from the gas if there is one, and otherwise the lowest, preferring those without side reactions. A lower path, or another reaction altogether, may exist. Any barrier between the gas and the path's start wasn't searched for in DFT. Beside those counts, a second search from 24 new starts, with another learned potential, offered DFT two further paths. The lowest product was sought from poses of the whole gas, and then by 420 relaxations in another learned potential, with the fragments set down at random sites or as in like cases' products. DFT relaxed 4 of the forms that those searches gave. The times that are listed leave out those searches' runs on the potentials.", "zero_point_terms": "They are harmonic, from the vibrations of 4 atoms at and around the reacting bonds, with all the others held.", "warnings": "The optimiser's points go through the program's interface for dynamics, which can warn of a trajectory's energy whenever the search jumps to an unrelated structure. A real change of electronic state at a given structure shows against its single point, and is then listed as a doubt."}, "known_errors": ["This sort of step hasn't been checked against measurements. Where 17 saddles from the same search were set against experiments, mostly for small molecules on silicon and metals, r²SCAN+rVV10's energy from the gas was off by 0.38 eV on average (70% of their mean size), and too low in 16. In a related check of 14 measured bonds of H, O, Cl and I atoms to metals, r²SCAN+rVV10 overbound by a mean 12% (28% in the four with a halogen), where RPBE erred by 5%.", "In a random 44 steps with a whole barrier, a harder search from another seed moved that by a mean 0.04 eV (3%), and lowered no highest saddle by over 0.05 eV, but in two it found only a barrier 0.3 or 0.5 eV (5 or 48%) higher. Of eight with a partial or stray path, it lowered one by 1.05 eV (75% of those barriers' mean). Of 11 with no barrier, it gave a saddle in one. ", "Energies are electronic ones, extrapolated to no smearing, with no zero-point, thermal or entropy terms and no spin–orbit coupling. They hold for this slab and coverage, and the slab's size wasn't varied for this case."], "doubts": ["Some of these results are doubtful; see the notes after them."], "reacting_bonds": {"mechanism_searched": "One H–Cl bond parts. The halves were drawn towards open atoms of the surface, but are free to end anywhere, or to part further.", "site_and_mechanism": "with Cl drawn to Pd and H to Pd", "bonds_to_break": ["Cl65–H66"], "pairs_that_the_search_drew_together": ["Pd49–Cl65", "Pd50–H66"]}, "outcome": "No barrier was found along this path. DFT followed it downhill to the reacted state. It starts 0.51 eV below the reactants apart, with the gas's nearest atom 1.8 Å from one of the surface's. That took a rough scan of the bonds' lengths out of a shallow minimum, which rose by no more than 0.01 eV. The lowest product found is another form of Cl (on 3 Pd) + H (on 3 Pd).", "values": [{"quantity": "barrier from the path's start to its end", "definition": "No saddle was found, in r²SCAN+rVV10. The other methods didn't test that.", "eV": {"r²SCAN+rVV10": 0.0}}, {"quantity": "adsorption energy", "definition": "The energy of the path's start less that of the reactants apart. It's negative where the gas binds, before it reacts. Only places near the reacting sites were searched.", "eV": {"r²SCAN+rVV10": -0.51, "rev-vdW-DF2": -0.37, "RPBE": 0.16}, "zero_point_term_to_add_eV": {"r²SCAN+rVV10": -0.05}}, {"quantity": "reaction energy", "definition": "The energy of the path's end less that of the reactants apart. It's negative where the step releases energy. The product is the minimum in which this path ends, and may not be the lowest.", "eV": {"r²SCAN+rVV10": -1.62, "rev-vdW-DF2": -1.33, "RPBE": -0.62}, "zero_point_term_to_add_eV": {"r²SCAN+rVV10": 0.01}}, {"quantity": "reaction energy to the lowest product found", "definition": "The energy of the same bond's splitting, to the lowest product of a separate search over sites and conformers, which a learned potential proposed and DFT relaxed. No path to that product was calculated. This case's series take this value. In it Cl65 is bonded to Pd52, Pd63 and Pd64; H66 is bonded to Pd49, Pd54 and Pd50.", "eV": {"r²SCAN+rVV10": -1.78, "rev-vdW-DF2": -1.49, "RPBE": -0.74}}], "notes": ["In rev-vdW-DF2 the atoms' moments differ much from r²SCAN+rVV10's in the surface before the step, the path's start and the path's end.", "In RPBE the atoms' moments differ much from r²SCAN+rVV10's in the surface before the step, the path's start and the path's end."], "states": {"about": "All of these are r²SCAN+rVV10's, unless a key names another method. An atom's number is its place in the cell, and a bonded neighbour is any atom within about 1.3 times the sum of the covalent radii, which at a saddle can be a mere contact. Energies count from the surface before the step, with any arriving gas far away. Stiff vibrations are the harmonic ones above 1300 cm⁻¹, of the atoms around the reacting bonds alone. Atoms' moments are Hirshfeld's. Where a molecule has no bound empty level, its LUMO is a state of its box. A d band's centre is taken from 10 eV below the Fermi level to 5 eV above. The dipole is the whole cell's, and is positive where its positive end is on top.", "in_order": [{"state": "the surface before the step", "is": "a minimum", "bonded_neighbours_Å": {"Pd49": "9 Pd at 2.75 to 2.76", "Pd50": "9 Pd at 2.75 to 2.76"}, "bader_charges_e": {"Pd49": -0.04, "Pd50": -0.04}, "moments_muB": {"cell": 25.02, "Pd49": 0.33, "Pd50": 0.33}, "work_function_eV": 5.27, "d_band_centres_from_the_fermi_level_eV": {"Pd49": -1.94, "Pd50": -1.94}, "cell's_moment_by_method_muB": {"r²SCAN+rVV10": 25.0, "rev-vdW-DF2": 0.0, "RPBE": 0.0}, "dipole_e_Å": 0.0}, {"state": "the arriving gas", "is": "a molecule of HCl", "lengths_Å": {"Cl65–H66": 1.28}, "stiff_vibrations_per_cm": [2972], "bonded_neighbours_Å": {"Cl65": "H66 1.28", "H66": "Cl65 1.28"}, "bader_charges_e": {"Cl65": -0.29, "H66": 0.29}, "homo_lumo_gap_eV": {"r²SCAN+rVV10": 7.77}}, {"state": "the path's start", "is": "a minimum", "energy_eV": -0.51, "lengths_Å": {"Cl65–H66": 1.49, "Pd49–Cl65": 2.49, "Pd50–H66": 1.77}, "bonded_neighbours_Å": {"Pd49": "Cl65 2.49, 9 Pd at 2.75 to 2.81", "Pd50": "H66 1.77, 9 Pd at 2.73 to 2.80", "Cl65": "H66 1.49, Pd49 2.49", "H66": "Cl65 1.49, Pd50 1.77"}, "bader_charges_e": {"Pd49": 0.09, "Pd50": -0.1, "Cl65": -0.35, "H66": 0.24, "sum over the atoms from the gas": -0.1}, "moments_muB": {"cell": 24.83, "Pd49": 0.31, "Pd50": 0.19, "Cl65": 0.02, "H66": -0.01}, "work_function_eV": 5.37, "dipole_e_Å": -0.06}, {"state": "the path's end", "is": "a minimum", "energy_eV": -1.62, "lengths_Å": {"Cl65–H66": 3.59, "Pd49–Cl65": 2.55, "Pd50–H66": 1.79}, "bonded_neighbours_Å": {"Pd49": "H66 1.80, Cl65 2.55, 9 Pd at 2.78 to 2.82", "Pd50": "H66 1.79, 9 Pd at 2.70 to 2.81", "Cl65": "Pd64 2.44, Pd52 2.44, Pd49 2.55", "H66": "Pd54 1.78, Pd50 1.79, Pd49 1.80"}, "bader_charges_e": {"Pd49": 0.12, "Pd50": 0.01, "Cl65": -0.42, "H66": -0.1, "sum over the atoms from the gas": -0.52}, "moments_muB": {"cell": 24.74, "Pd49": 0.24, "Pd50": 0.23, "Cl65": 0.09, "H66": 0.0}, "work_function_eV": 5.42, "dipole_e_Å": -0.09, "other_bonds_since_the_reactants": "Pd49–H66, Pd52–Cl65, Pd54–H66 and Pd64–Cl65 formed"}]}, "structures": {"about": "Positions in Å of the reacting groups and the atoms that hold them, with the vacuum along +z. The minima and saddles are r²SCAN+rVV10's. The slab is periodic in its plane, so two bonded atoms may be printed a cell apart.", "the path's start": "Pd49 0.02 6.33 12.78; Pd50 -1.37 8.74 12.78; Pd52 1.39 3.94 12.73; Pd54 1.40 8.74 12.72; Pd64 -1.37 3.94 12.73; Cl65 -0.35 6.91 15.18; H66 -0.94 7.96 14.31", "the path's end": "Pd49 0.00 6.35 12.81; Pd50 -1.40 8.76 12.75; Pd52 1.42 3.96 12.76; Pd54 1.41 8.76 12.76; Pd64 -1.41 3.96 12.76; Cl65 0.00 4.58 14.65; H66 0.00 8.00 13.55"}, "notes_on_the_results": {"doubts": ["r²SCAN+rVV10 makes this slab magnetic, which is probably an artefact of the functional, and an adsorbate that quenches its moments pays for that."]}, "run_times": ["search for the step's paths with the learned potential PET-MAD and D3(BJ) (66 atoms): 533 s on 16 vCPUs (AMD EPYC).", "starts for a second search with the learned potential PET-MAD and D3(BJ) (66 atoms): 163 s on 8 vCPUs (AMD EPYC).", "searches for saddles and their ends with a learned potential, and not DFT (66 atoms): 14 s on one shared H100.", "single points on a second search's paths with the learned potential PET-MAD and D3(BJ) (66 atoms): 53 s on 4 vCPUs (AMD EPYC).", "r²SCAN+rVV10 relaxation, with the learned potential PET-MAD choosing the steps, 6 runs (64 to 66 atoms): 692 to 1,172 s each on 16 vCPUs (AMD EPYC 9755, Intel Xeon).", "r²SCAN+rVV10 single point, with a search for lower electronic states, 8 runs (64 to 66 atoms): 546 to 909 s each on 16 vCPUs (AMD EPYC 9755, Intel Xeon).", "r²SCAN+rVV10 relaxation of a molecule in the DFT code, with the learned potential PET-MAD choosing the steps (2 atoms): 11 s on 8 vCPUs (AMD EPYC).", "r²SCAN+rVV10 single point of a molecule in the DFT code, with a search for lower electronic states (2 atoms): 14 s on 8 vCPUs (AMD EPYC).", "r²SCAN+rVV10 search for saddles and their ends in the DFT code, with the learned potential PET-MAD choosing the steps (66 atoms): 42,679 s on 16 vCPUs (Intel Xeon).", "rev-vdW-DF2 single point, with a search for lower electronic states, 2 runs (64 to 66 atoms): 277 to 465 s each on 16 vCPUs (Intel Xeon, Intel Xeon 6975P-C).", "RPBE single point, with a search for lower electronic states, 2 runs (64 to 66 atoms): 285 to 489 s each on 16 vCPUs (AMD EPYC 9755, Intel Xeon).", "rev-vdW-DF2 single point of a molecule in the DFT code, with a search for lower electronic states (2 atoms): 8 s on 8 vCPUs (AMD EPYC).", "RPBE single point of a molecule in the DFT code, with a search for lower electronic states (2 atoms): 5 s on 8 vCPUs (AMD EPYC).", "rev-vdW-DF2 single points on 2 structures in the DFT code, with a search for lower electronic states (66 atoms): 524 s on 16 vCPUs (Intel Xeon 6975P-C).", "RPBE single points on 2 structures in the DFT code, with a search for lower electronic states (66 atoms): 663 s on 16 vCPUs (Intel Xeon 6975P-C).", "r²SCAN+rVV10 force constants by finite differences in the DFT code, 3 runs (64 to 66 atoms): 1,515 to 2,124 s each on 16 vCPUs (Intel Xeon, Intel Xeon 6975P-C).", "r²SCAN+rVV10 force constants by finite differences in the DFT code (2 atoms): 21 s on 8 vCPUs (AMD EPYC)."]}